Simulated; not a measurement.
{"formula": "CsSrSbCl6", "space_group": "P312", "property": "refractive index and optical absorption", "method": {"name": "r²SCAN+rVV10 by independent particles, moved to HSE06's gap, without excitons, local fields, phonons or spin–orbit coupling", "program": "dft", "known_error": "In our tests on 54 crystals with direct gaps over 1.2 eV, it missed the refractive index measured below the gap by 3% on average, while Abbe numbers were about a quarter too high, and absorption near the edge was often only half the measured."}, "notes": ["If p, d or f levels of Sb form a band edge, spin–orbit coupling mixes them, which can shrink the spread between polarisations.", "The onsets rest on HSE06's gap, which is too narrow in such halides, and leave out excitons, which lower a real edge and so take back part of that error. In our tests on five, that gap lay from 1.5 eV under the measured edge of absorption to 0.3 above it.", "Coordinates of k are in the reciprocal axes of the conventional cell.", "The remaining notes are on the crystal's structure and ground state.", "The gap of a halide in r²SCAN+rVV10 is typically 25 to 35% too narrow, by our tests.", "With spin–orbit coupling a gap in r²SCAN+rVV10 is usually too narrow, so it needn't be nearer the real one than the gap without."], "caution": "Some of these results are doubtful; see the notes after them.", "values": {"refractive_index_at_long_wavelengths": 1.76, "electronic_permittivity": 3.1, "refractive_index_at_589_nm": 1.82, "refractive_index_at_589_nm_by_polarisation": {"across c": 1.82, "along c": 1.8}, "birefringence_at_long_wavelengths": 0.012, "birefringence_at_589_nm": 0.016, "abbe_number": 19, "onset_of_direct_absorption_at_1_per_μm_eV": 4.4, "onset_above_band_gap_eV": 0.02, "onset_of_direct_absorption_at_10_per_μm_eV": 4.48, "direct_absorption_at_589_nm_per_μm": 0, "efficiency_of_an_ideal_solar_cell_0.5_μm_thick_by_direct_absorption_percent": 0.0}, "structure": {"cell": {"a": 7.307, "c": 7.203}, "sites": [["Cs", "1a", 0, 0, 0], ["Sr", "1d", "1/3", "2/3", 0.5], ["Sb", "1f", "2/3", "1/3", 0.5], ["Cl", "6l", 0.3877, 0.0224, 0.716]], "relaxed_in": "r²SCAN+rVV10", "starting_structure": "a calculated one from the Alexandria database"}, "ground_state": {"method": "r²SCAN+rVV10", "program": "dft", "energy_above_hull_meV_per_atom": 89, "magnetic_order": "none"}, "notes_on_the_results": {"notes": ["Every transition is moved up by 0.58 eV, which makes the least direct gap 4.40 eV, as in HSE06. The band gap in HSE06 is 4.38 eV, and without phonons nothing is absorbed between the two.", "The transition across r²SCAN+rVV10's least direct gap, at a point near k = (0.33, 0.33, 0.25), is allowed: its Kane energy 2|p|²/m is 1.41 eV, as a mean over polarisations (2.1 across c and 0.00 along c).", "Some polarisation reaches 1 per μm at 4.40 eV, and at 4.53 eV all of them do, a spread of 0.13 eV. By axis, it is first reached at 4.40 eV across c and 4.53 eV along c.", "Up to 11 eV, the mean ε₂, smoothed by 0.1 eV, has peaks of 7.9 at 4.8 eV, 8.5 at 6.9 eV and 3.0 at 8.6 eV.", "Spin–orbit coupling, which is left out, narrows the least direct gap by 0.29 eV, and may move the onsets by as much."]}, "run_times": {"this_property": ["HSE06 single point with band energies (9 atoms, 3×3×3 k-mesh, bands at 4 k-points): 47 s on 16 vCPUs (Intel Xeon).", "r²SCAN+rVV10 single point with independent-particle optics (9 atoms, 4×4×4 k-mesh, 100 bands, k·p interpolation between the k-points): 37 s on 4 vCPUs (Intel Xeon).", "r²SCAN+rVV10 single point with independent-particle optics (9 atoms, 4×4×4 k-mesh, 1 k-point for the optics, 32 empty bands): 25 s on 4 vCPUs (Intel Xeon).", "Together these used 17 vCPU-minutes."]}}